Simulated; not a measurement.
{"material": "amorphous Si₇₀Al₁₆Zr₁₄ oxynitride with 38% N", "family": "silicate glasses and oxynitrides", "design": {"base": "Si", "second": "Zr", "second_percent": 14, "third": "Al", "third_percent": 16, "fourth": null, "fourth_percent": 0, "nitrogen": 38}, "nominal_atomic_percent": {"Al": 6.12, "N": 23.46, "O": 38.28, "Si": 26.78, "Zr": 5.36}, "method": "The learned potential PET-MAD-S 1.6 cooled 6 melts of about 102 atoms (starting temperature 4000 to 4100 K) at 87 to 91 K/ps, with its pressure corrected to DFT's, to 45% of their starting temperature, and then to 300 K in a few ps. r²SCAN+rVV10 then relaxed each glass's atoms and volume at 0 K. Springs kept the hot anions from pairing. So fast a quench leaves more disorder than a real glass has, and the composition may really crystallise or unmix. VASP then calculated the cells in r²SCAN+rVV10 at one k-point, without spin. A cell counts as relaxed if no force is over 0.15 eV/Å. A learned potential proposes how the ions follow a strain or a field, and directions in which it slides are pinned. That can leave one cell's modulus a fifth too high. The moduli are Voigt's averages, an upper bound. Neighbours are counted within 1.32 times the cation's usual distance to its three nearest anions, and their means are over the cations. The mean bond length averages each kind of bond's median. The formation energy is from the elements' crystals and molecules, whose runs had their own cutoff and k-meshes, with no correction. The electrons' responses are plain r²SCAN's. The spectrum is of independent electrons on a finer mesh, with the empty bands raised by HSE06's shift. Tauc's line is fitted where α is 30,000 to 200,000 per cm, and no gap is given where it ends well below the cells' lowest transitions. The index is at 633 nm, from ε∞ in a finite field, with that spectrum's dispersion.", "check_against_measurements": {"summary": "Against measurements on dense films and bulk glasses of oxides and oxynitrides, this method's mean error, and its root-mean-square error in a change, were: density 1% low and 5% (45 cases); Young's modulus 18% low and 21% (29 cases); index 1% high and 3% (34 cases); dielectric constant κ 3% low and 37% (76 cases); Tauc gap 13% low and 23% (31 cases, and 1 with no value). Over amorphous materials of all sorts, they were 1% high and 2% for 50 bond lengths, and 1% high and 13% for 53 coordination numbers. No formation energy or thermal conductivity was compared.", "properties": {"density": {"bar": "met", "least_change_taken_as_resolved": "12%"}, "Young's modulus": {"bar": "missed, with an error in a change of 21% (23% among films), against a bar of 11% and 64% for predicting no change", "least_change_taken_as_resolved": "26%"}, "refractive index": {"bar": "missed, with an error in a change of 4.1% among films, against a bar of 3.5% and 19% for predicting no change", "least_change_taken_as_resolved": "7%"}, "dielectric constant κ": {"bar": "missed, with an error in a change of 37% (45% among films), against a bar of 15% and 90% for predicting no change", "least_change_taken_as_resolved": "45%"}, "Tauc gap": {"bar": "missed, with an error in a change of 23%, against a bar of 9% and 39% for predicting no change", "least_change_taken_as_resolved": "26%"}, "mean bond length": {"bar": "missed, with an error in a change of 2.7% among films, against a bar of 2% and 22% for predicting no change", "least_change_taken_as_resolved": "4%"}, "mean coordination number": {"bar": "missed, with an error in a change of 13% (15% among films), against a bar of 10% and 69% for predicting no change", "least_change_taken_as_resolved": "17%"}}}, "density_g_per_cm3": {"mean": 3.175, "standard_error": 0.027, "cells": 6}, "youngs_modulus_gpa": {"mean": 129.693, "standard_error": 6.794, "cells": 6}, "refractive_index": {"mean": 1.845, "standard_error": 0.008, "cells": 4}, "static_dielectric_constant": {"mean": 8.118, "standard_error": 0.144, "cells": 4}, "tauc_gap_ev": {"mean": 4.178, "standard_error": 0.117, "cells": 4}, "mean_coordination": {"mean": 4.249, "standard_error": 0.036, "cells": 6}, "mean_bond_length_angstrom": {"mean": 1.792, "standard_error": 0.004, "cells": 6}, "formation_energy_ev_per_atom": {"mean": -2.278, "standard_error": 0.009, "cells": 6}, "reuss_lower_bound_on_youngs_modulus_gpa": 114.079, "neighbours": {"Al": {"N": {"number": 1.73, "median_distance_angstrom": 1.894}, "O": {"number": 2.486, "median_distance_angstrom": 1.8}}, "N": {"Al": {"number": 0.448, "median_distance_angstrom": 1.894}, "Si": {"number": 2.147, "median_distance_angstrom": 1.725}, "Zr": {"number": 0.538, "median_distance_angstrom": 2.164}}, "O": {"Al": {"number": 0.395, "median_distance_angstrom": 1.8}, "Si": {"number": 1.468, "median_distance_angstrom": 1.635}, "Zr": {"number": 0.464, "median_distance_angstrom": 2.144}}, "Si": {"N": {"number": 1.883, "median_distance_angstrom": 1.725}, "O": {"number": 2.098, "median_distance_angstrom": 1.635}}, "Zr": {"N": {"number": 2.333, "median_distance_angstrom": 2.164}, "O": {"number": 3.273, "median_distance_angstrom": 2.144}}}, "spectrum": {"note": "Near and below the gap it includes the defect states that so fast a quench leaves.", "photon_energy_ev": [3.2, 3.7, 4.2, 4.7, 5.2, 5.7, 6.2, 6.7, 7.2], "epsilon_2": [0.002, 0.004, 0.042, 0.109, 0.404, 0.797, 1.135, 1.443, 1.774]}, "notes_on_the_results": {"remarks": ["HSE06's highest filled and lowest empty levels at Γ, which may be a defect's, lie 3.25, 3.78, 4.29, 3.86 eV apart in the cells. It puts the six levels on each side of the gap 1.01 eV further apart, on average, than r²SCAN does.", "Tauc's line is fitted to the cells' mean r²SCAN spectrum of independent electrons, raised by that much, where α is 30,000 to 200,000 cm⁻¹. α first reaches 10,000 cm⁻¹ at 4.50 eV and 100,000 cm⁻¹ at 5.70 eV.", "The cells' own indices are 1.852, 1.823, 1.859, 1.848, and those cells' mean density is 3.197 g/cm³."]}, "run_times": ["melt and quench on the learned potential PET-MAD-S 1.6 (with VASP's single points, to correct its pressure), 6 runs (99 to 102 atoms): 3,293 to 5,139 s each on 4 vCPUs (AMD EPYC, Intel Xeon).", "r²SCAN+rVV10 relaxation in VASP, 6 runs (99 to 102 atoms): 301 to 398 s each on 16 vCPUs (AMD EPYC, Intel Xeon).", "r²SCAN response to a field in VASP, 4 runs (99 to 102 atoms): 748 to 1,374 s each on 16 vCPUs (AMD EPYC, Intel Xeon).", "r²SCAN+rVV10 force constants in VASP, 4 runs (99 to 102 atoms): 479 to 676 s each on 16 vCPUs (AMD EPYC).", "r²SCAN+rVV10 elastic constants in VASP, 6 runs (99 to 102 atoms): 554 to 720 s each on 16 vCPUs (AMD EPYC, Intel Xeon).", "HSE06 levels in VASP, 4 runs (99 to 102 atoms): 108 to 188 s each on 16 vCPUs (AMD EPYC, Intel Xeon).", "r²SCAN optical spectrum in VASP, 4 runs (99 to 102 atoms): 346 to 576 s each on 16 vCPUs (AMD EPYC, Intel Xeon)."]}